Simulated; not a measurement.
{"formula": "Pd8Ge2Se", "space_group": "C2/m", "property": "orbital make-up of the electronic states", "method": {"name": "r²SCAN, with Löwdin's projections of the states", "program": "our DFT code", "known_error": "In our tests on 61 crystals, our DFT code and VASP agreed within 0.05 eV on a centre and 1 point on a share nine times in ten, but another choice of orbitals often changes a share by 10 to 60% of itself, and typically moves a centre by 0.1 eV, or by 0.3 for an early metal's d and 0.7 for a metal's p."}, "notes": ["Our DFT code projects the states on free atoms' orbitals, made orthogonal by Löwdin's method, and our own script averages over energy, so counts and shares are approximate.", "A shell's centre is the mean energy of the middle 80% of its filled states, over all its element's atoms, and its marks are the means around their 10% and 90% points. Its count includes its share of the bonds, so a formally empty shell has one too.", "Energies are from the Fermi level, and states are counted down to −12 eV, or −17 for Ge 4s, Ge 4p and Se 4p. A shell may have gaps between its marks, so its centre is a mean and needn't be a level. Weight in a distant band can pull a mark far out, and the centre too.", "Densities of states are of both spins, and are converged to about 5%, except beside narrow peaks and in dips. Those at the Fermi level are averaged over about 0.1 eV, so beside a steep edge they take in its tail.", "The rest of the states lies in shells that aren't named, such as most elements' outer s, or in no orbital, as between the atoms. Most metals' empty p shells aren't projected on, so their neighbours' counts and shares take in part of that weight.", "These states are calculated without spin–orbit coupling, which would split Se 4p."], "structure": {"cell": {"a": 14.85, "b": 4.032, "c": 5.995, "beta": 108.54}, "sites": [["Pd", "4i", 0.0927, 0, 0.4594], ["Pd", "4i", 0.1702, 0, 0.9604], ["Pd", "4i", 0.2972, 0, 0.6914], ["Pd", "4i", 0.4697, 0, 0.2357], ["Ge", "4i", 0.3167, 0, 0.3059], ["Se", "2a", 0, 0, 0]], "relaxed_in": "r²SCAN", "starting_structure": "a calculated one from the Alexandria database"}, "values": {"filled_shells": {"Pd 4d": {"electrons_per_atom": 9.3, "centre_eV": -2.94, "lower_mark_eV": -5.1, "upper_mark_eV": -1.2}, "Ge 4s": {"electrons_per_atom": 1.4, "centre_eV": -9.71, "lower_mark_eV": -10.7, "upper_mark_eV": -3.3}, "Ge 4p": {"electrons_per_atom": 2.7, "centre_eV": -4.48, "lower_mark_eV": -6.2, "upper_mark_eV": -1.0}, "Se 4p": {"electrons_per_atom": 4.3, "centre_eV": -5.26, "lower_mark_eV": -6.7, "upper_mark_eV": -1.0}}, "states_at_the_fermi_level_per_eV_per_atom": 0.33, "mean_states_per_eV_per_atom_in_ranges_from_the_fermi_level": {"−1.5 to 0 eV": 0.89, "−0.3 to 0 eV": 0.42, "0 to 0.3 eV": 0.35, "0 to 1.5 eV": 0.33}, "shares_at_the_fermi_level_percent": {"Pd 4d": 54, "Ge 4p": 16, "Se 4p": 11, "Ge 4s": 3, "the rest": 14}, "states_at_the_fermi_level_per_eV_per_atom_of_its_element": {"Pd 4d": 0.25, "Ge 4s": 0.062, "Ge 4p": 0.3, "Se 4p": 0.41}}, "ground_state": {"method": "r²SCAN", "program": "our DFT code", "energy_above_hull_meV_per_atom": 25, "magnetic_order": "none"}, "notes_on_the_results": {"notes": ["Within 1.5 eV of the Fermi level the density of states, per eV and atom and averaged over about 0.1 eV, is highest (2.03) at −1.35 eV. Within 1.5 eV of the Fermi level it is lowest (0.22) at +0.90 eV."]}, "run_times": {"this_property": ["Our DFT code, r²SCAN single point with density of states (11 atoms, 486 k-points, 3,468-point k-mesh for the density of states): 83 s on 16 vCPUs (AMD EPYC)."]}}